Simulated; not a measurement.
{"formula": "KBiGeS4", "space_group": "P2_1/c", "property": "lattice thermal conductivity", "of": {"temperature_K": 600}, "method": {"name": "the phonons' Boltzmann equation with three-phonon, four-phonon and isotope scattering, and wave-like tunnelling between branches, on forces from r²SCAN+rVV10", "program": "The DFT code, phono3py 4.13 and FourPhonon 1.3, with our own scripts for the force constants", "known_error": "In our tests near 300 K, some in PBEsol, crystals that were too anharmonic for this method or had imaginary modes came out at 0.3 to 4 times the measured value."}, "notes": ["Wavevectors q are in the reciprocal axes of the conventional cell.", "The vibrations are calculated without spin–orbit coupling, which can shift them with such heavy atoms.", "The remaining notes are on the crystal's structure and ground state.", "Without spin–orbit coupling, the gap in r²SCAN+rVV10 of a compound of Pb, Bi or Po can be far wider than the real one, as it is in PbTe and Bi₂Te₃.", "With spin–orbit coupling a gap in r²SCAN+rVV10 is usually too narrow, so it needn't be nearer the real one than the gap without."], "caution": "Some of these results are doubtful; see the notes after them.", "values": {"conductivity_W_per_m_K": null}, "structure": {"cell": {"a": 6.587, "b": 6.751, "c": 17.085, "beta": 107.78}, "sites": [["K", "4e", 0.2266, 0.2486, 0.4655], ["Bi", "4e", 0.2627, 0.2012, 0.2184], ["Ge", "4e", 0.2906, 0.7335, 0.8448], ["S", "4e", 0.08, 0.7487, 0.4226], ["S", "4e", 0.0873, 0.6775, 0.7156], ["S", "4e", 0.4788, 0.5108, 0.1303], ["S", "4e", 0.5043, 0.0011, 0.1394]], "relaxed_in": "r²SCAN+rVV10", "starting_structure": "a measured one from the Crystallography Open Database"}, "ground_state": {"method": "r²SCAN+rVV10", "program": "dft", "energy_above_hull_meV_per_atom": 0, "magnetic_order": "none"}, "notes_on_the_results": {"notes": ["The conductivity isn't settled, since at 600 K the calculated widths of its phonons are on average 17.1% of their frequencies, counting none as over 100%, and we trust this perturbation theory only up to 8%. Without four-phonon scattering, whose calculated rates are unsure once they are so high, the mean width would be 11.2%. The fitted force constants give no imaginary phonon.", "The solution itself came to 0.39 W/(m K), as a mean over directions. That and the figures below may be far off, and count as no values. In our tests, crystals that were too anharmonic mostly came out at 0.4 to 0.9 times their measured conductivities, but CuI at 4 times. The force constants were fitted to the forces in 70 randomly displaced supercells, with Born charges found by perturbation theory with r²SCAN.", "By direction, the solution came to 0.49 W/(m K) along a, 0.37 along b and 0.32 along c, and its principal values are 0.29, 0.37 and 0.49. The lowest lies 3° from the normal to a and b.", "The heat capacity is 1.57 MJ/(m³ K). In displacements as large as classical thermal motion's, the cubic forces are 26% of the harmonic ones. The strongest bonds set that figure, which says little of a loosely held atom. Over all the modes, most of which carry little heat, the phonons' widths are on average 17.1% of their frequencies, and would be 11.2% without four-phonon scattering. Four-phonon collisions make 26% of the scattering of those that carry the heat.", "Half of the heat is carried by phonons below 25 cm⁻¹, and nine tenths below 149, in a spectrum that reaches 432 and whose widest gap runs from 275 to 366. Half is carried by free paths of over 4.3 nm, in modes that hold 0.46% of the heat capacity. Half is carried by phonons that are faster than 1.6 km/s, and half by those that live longer than 2.2 ps. These medians follow whichever modes still carry the heat, so more scattering can raise them.", "By frequency, in steps of 25 cm⁻¹ from zero, the shares of the heat are 50, 27, 6, 2, 2, 2, 1, 1, 2 and 1%, with 5% above 250. By branch, counted from the lowest at each wavevector, the first 6 carry 24, 25, 8, 9, 7 and 2%, and the other 78 together 26%.", "These are the 8 modes with the largest shares of the heat on this mesh of 189 wavevectors, each with its number of equivalent wavevectors, its frequency, speed and lifetime, and their joint share: branch 2 at q = (1/9, 0, −1/3), ×2, 14 cm⁻¹, 2.0 km/s, 12 ps, 4.0%; branch 2 at q = (1/9, 0, 0), ×2, 13 cm⁻¹, 2.4 km/s, 8.8 ps, 3.6%; branch 2 at q = (0, 0, 1/3), ×2, 13 cm⁻¹, 2.2 km/s, 7.7 ps, 3.5%; branch 1 at q = (1/9, 0, 0), ×2, 11 cm⁻¹, 1.9 km/s, 13 ps, 3.3%; branch 2 at q = (0, 1/7, 0), ×2, 13 cm⁻¹, 1.7 km/s, 9.4 ps, 2.8%; branch 1 at q = (0, 1/7, 1/3), ×4, 18 cm⁻¹, 1.8 km/s, 4.8 ps, 2.5%; branch 2 at q = (0, 1/7, 1/3), ×4, 20 cm⁻¹, 1.8 km/s, 4.9 ps, 2.3%; branch 3 at q = (0, 1/7, 0), ×2, 24 cm⁻¹, 3.0 km/s, 2.6 ps, 2.2%. The modes nearest Γ also stand for the longer waves that the mesh misses, so their shares, and those of the lowest frequencies, depend on the mesh. The four-phonon rates are sampled at random, so the lifetime and share of a mode that is scattered mostly that way can be far off.", "It would be 14% higher without four-phonon scattering, the same with one isotope of each element, and the same by relaxation times, which treat every collision as resisting the flow. Tunnelling between modes gives 67% of it, or 0.26 W/(m K), which is left out of the shares of the heat above. Our own correction for the longest sound waves, which phono3py's mesh samples poorly, gives 6% of the conductivity. In grains of 100 nm, whose walls scatter every phonon, it is 0.38 W/(m K), or 97% as much. That includes 0.26 W/(m K) of tunnelling, which was calculated again with the walls' scattering added to the modes' widths. Of the heat in those grains, tunnelling aside, half is carried below 27 cm⁻¹ and nine tenths below 172, and the lowest three branches carry 54%. With tunnelling, the conductivity within such a grain is 0.48 W/(m K) along a, 0.36 along b and 0.31 along c. Tunnelling isn't calculated again for the mean values without four-phonon scattering and with one isotope of each element, but is held at 0.26 W/(m K).", "By the fitted force constants, the lowest optical mode at Γ is 20 cm⁻¹, moving the atoms mostly along b, with 63% of its kinetic energy on Bi, 23% on S and 12% on Ge; and the lowest mode of the waves that double the cell, at q = (0, 0, 1/2), is 14 cm⁻¹, moving the atoms mostly along b, with 55% of its kinetic energy on Bi, 26% on S and 14% on Ge. Under 40 cm⁻¹ the fit can be off by tens of cm⁻¹, and can hide a weak instability. A mode can be low because its atoms are heavy, so these shares needn't show which atom is held most loosely.", "At 600 K its phonons are strongly damped. Heat then also shifts their frequencies, which is left out, and can change the value by a third or more.", "A separate calculation of its harmonic spectrum, by frozen waves, found no imaginary mode at its own wavevectors."]}, "run_times": {"this_property": ["Drawing of randomly displaced supercells: 4 s on 4 vCPUs (Intel Xeon).", "r²SCAN+rVV10 single point, 74 runs: from 10 s (112 atoms, 2 k-points) to 77 s (140 atoms, 4 k-points) on 16 vCPUs, summing to 41 min.", "r²SCAN DFPT permittivity and Born charges with their ground state (28 atoms, 24 k-points, further k-points of its own for the field's response): 70 s on 16 vCPUs (Intel Xeon).", "phono3py and FourPhonon, phonon Boltzmann transport with three-phonon scattering and randomly sampled four-phonon processes, after a fit of force constants to given forces (28 atoms, 189 three-phonon q-points): 9.2 min on 16 vCPUs (Intel Xeon).", "Together these used 14 vCPU-hours."]}}